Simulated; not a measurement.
{"formula": "Ca3Cr2Si4O14", "space_group": "C2/c", "property": "relaxed structure and formation energy", "method": {"name": "r²SCAN+U (U = 1 eV on Cr)", "program": "dft", "known_error": "On oxides and halides with a U in our tests, it missed measured formation enthalpies by 0.03 eV per atom and volumes by 1% on average. Its competing phases and elements may have used any of our builds. Put on one zero, their energies agreed within 0.13 meV per atom in nine of ten, but about one magnetic run in fifty ended in another state."}, "notes": ["A learned potential took the relaxation's first steps, and DFT finished it. No distortion of lower symmetry was looked for, except any that an order of spins or orbitals brings, so the crystal may be unstable against one.", "The hull is built from a list of measured and predicted phases of these elements, in the same method. Most of those were relaxed by a learned potential and then loosely by DFT, which in a few left the potential's cell as it was.", "The energies of the metals with a U, and of O₂, F₂ and Cl₂, each have a shift that is fitted to measured formation enthalpies.", "A label such as Ca1 counts that element's sites, in the structure's order.", "The formation energy is relative to fcc Ca, Cr's fitted energy, diamond Si and O₂'s fitted energy.", "In our tests on oxides, the gap in r²SCAN with a U missed measured ones by 0.5 eV on average, and was about as often too wide as too narrow.", "r²SCAN+U can choose the wrong magnetic order, or give one to a crystal that really has none."], "structure": {"cell": {"a": 16.971, "b": 7.579, "c": 10.002, "beta": 124.21}, "sites": [["Ca", "4e", 0, 0.3356, 0.25], ["Ca", "8f", 0.2015, 0.0309, 0.4628], ["Cr", "4a", 0, 0, 0], ["Cr", "4e", 0, 0.7953, 0.25], ["Si", "8f", 0.1278, 0.3357, 0.6526], ["Si", "8f", 0.1718, 0.2934, 0.149], ["O", "8f", 0.0574, 0.4064, 0.6984], ["O", "8f", 0.0718, 0.0285, 0.7285], ["O", "8f", 0.0856, 0.1959, 0.5049], ["O", "8f", 0.0915, 0.1732, -0.0003], ["O", "8f", 0.1638, 0.4989, 0.0882], ["O", "8f", 0.1805, 0.288, 0.3161], ["O", "8f", 0.2278, 0.2755, 0.8259]], "relaxed_in": "r²SCAN+U (U = 1 eV on Cr)", "before_relaxation": {"source": "a calculated one from the Materials Project", "space_group": "C2/c", "cell": {"a": 17.201, "b": 7.692, "c": 10.182, "beta": 124.61}, "sites": [["Ca", "4e", 0, 0.3443, 0.25], ["Ca", "8f", 0.1985, 0.0333, 0.4607], ["Cr", "4a", 0, 0, 0], ["Cr", "4e", 0, 0.7909, 0.25], ["Si", "8f", 0.1261, 0.3385, 0.649], ["Si", "8f", 0.1735, 0.2915, 0.1517], ["O", "8f", 0.055, 0.4081, 0.6926], ["O", "8f", 0.072, 0.0336, 0.7275], ["O", "8f", 0.0829, 0.2014, 0.5001], ["O", "8f", 0.0947, 0.1693, 0.0026], ["O", "8f", 0.1634, 0.4956, 0.0887], ["O", "8f", 0.1813, 0.287, 0.3168], ["O", "8f", 0.2256, 0.2758, 0.8212]]}}, "values": {"formation_energy_eV_per_atom": -3.088, "energy_above_hull_meV_per_atom": 57, "band_gap_eV": 2.82, "gap_is_direct": true, "least_direct_gap_eV": 2.82, "density_g_per_cm3": 3.5, "volume_Å3_per_atom": 11.56, "magnetic_order": "ferrimagnetic", "kind_of_order_is_decided_in_this_method": true, "net_moment_μB_per_formula_unit": 0.0, "dimensions_of_bonding": 3, "is_polar": false, "nearest_neighbours_Å": {"Si–O": 1.59, "Cr–O": 1.9, "Ca–O": 2.18}, "neighbours": {"Ca1": "8 O (4 at 2.36 to 2.37 and 4 at 2.77 to 3.07 Å) [2 more O at 3.19 Å]", "Ca2": "8 O at 2.18 to 2.86 Å", "Cr1 and Cr2": "6 O at 1.90 to 2.08 Å [CrO₆ octahedron, angles 82 to 104°]", "Si1 and Si2": "4 O at 1.59 to 1.67 Å [SiO₄ tetrahedron, angles 102 to 119°]", "O1": "1 Si at 1.59 Å, 1 Cr at 2.03 Å (Si–O–Cr 111°) and 1 Ca at 2.37 Å", "O2": "2 Cr at 1.90 Å (101° apart) and 2 Ca at 2.18 and 3.07 Å", "O3": "1 Si at 1.62 Å, 1 Cr at 2.06 Å (Si–O–Cr 116°) and 2 Ca at 2.36 and 2.56 Å", "O4": "1 Si at 1.62 Å, 2 Cr at 2.03 and 2.08 Å and 1 Ca at 2.61 Å", "O5": "2 Si at 1.65 and 1.67 Å (122° apart) and 1 Ca at 2.62 Å", "O6": "1 Si at 1.59 Å and 3 Ca (1 at 2.34, 1 at 2.41 and 1 at 2.77 Å)", "O7": "2 Si at 1.66 and 1.67 Å (127° apart) and 2 Ca at 2.61 and 2.86 Å"}, "shortest_distances_of_other_pairs_Å": {"Si–Si": 2.91, "Cr–Cr": 2.94, "Cr–Si": 3.0, "Ca–Si": 3.29, "Ca–Cr": 3.35, "Ca–Ca": 3.59}, "lowest_mixture_of_other_formulas": [{"formula": "Ca3Cr2Si3O12", "space_group": "Ia-3d", "share_of_atoms": 0.87, "formation_energy_eV_per_atom": -3.149, "structure_is_from": "the Materials Project"}, {"formula": "SiO2", "space_group": "P3_221", "share_of_atoms": 0.13, "formation_energy_eV_per_atom": -3.12, "structure_is_from": "the Materials Project"}], "energy_above_that_mixture_meV_per_atom": 57}, "notes_on_the_results": {"notes": ["Through its 8 O, Ca1 shares faces with 2 Ca, edges with 4 Cr, and corners with 2 Ca and 6 Si. Through its 8 O, Ca2 shares a face with 1 Ca, edges with 2 Ca, 2 Cr and 2 Si, and corners with 1 Ca, 1 Cr and 6 Si. Through its 6 O, Cr1 shares edges with 4 Ca and 2 Cr, and corners with 2 Ca and 4 Si. Through its 6 O, Cr2 shares edges with 4 Ca and 2 Cr, and corners with 4 Si. Through its 4 O, Si1 shares corners with 6 Ca, 2 Cr and 2 Si (Si–O–Si 122 to 127°). Through its 4 O, Si2 shares edges with 2 Ca, and corners with 3 Ca, 2 Cr and 2 Si (Si–O–Si 122 to 127°).", "No other structure of this formula was found to lie lower.", "Its opposed Cr moments are equal, as in an antiferromagnet, and it counts as ferrimagnetic only because no symmetry relates their sites.", "Occupations of the d shells' natural orbitals, out of 1 for each spin, with U = 1 eV on Cr: Cr1, majority 0.98 × 3, 0.33, 0.24 and minority 0.27, 0.20, 0.12, 0.10, 0.07; Cr2, majority 0.98 × 3, 0.33, 0.26 and minority 0.27, 0.20, 0.12, 0.09, 0.08.", "The band gap is direct, at the zone-boundary point k = (0.5, 0.5, 0). Both edges of the gap belong to the spin of the positive moments. Here k is in the reciprocal axes of the conventional cell."]}, "run_times": {"relaxation_and_ground_state": ["The learned potential PET-OMat, first guess at the structure, which DFT may not use (46 atoms): 11 s on 4 vCPUs (AMD EPYC).", "r²SCAN+U single point, 18 runs: from 8 s (46 atoms, 24 k-points, light settings) to 3.0 min (92 atoms, 64 k-points, spin-polarised) on 16 vCPUs (AMD EPYC), summing to 11 min.", "r²SCAN+U relaxation, 3 runs (spin-polarised): from 30 s (46 atoms, 24 k-points, 5 steps) to 52 s (92 atoms, 12 k-points, 5 steps) on 16 vCPUs (AMD EPYC), summing to 1.9 min.", "r²SCAN+U single point with band energies, 2 runs (46 atoms, 128 k-points, spin-polarised): 67 s (bands at 25 k-points) and 77 s (bands at 47 k-points) on 16 vCPUs (AMD EPYC).", "Together these used 4.0 vCPU-hours."]}}